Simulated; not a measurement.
{"formula": "ZnGa2Se4", "space_group": "I-42m", "property": "lattice thermal conductivity", "of": {"temperature_K": 300}, "method": {"name": "the phonons' Boltzmann equation with three-phonon, four-phonon and isotope scattering, and wave-like tunnelling between branches, on forces from r²SCAN", "program": "The DFT code, phono3py 4.13 and FourPhonon 1.3, with our own scripts for the force constants", "known_error": "In our test of r²SCAN near 300 K on 44 crystals that are bonded in three dimensions, it lay typically 13% above single crystals' measured values and 50% above polycrystals', and one in ten was off by a factor of 2."}, "notes": ["The crystal is taken as perfectly ordered, and any mixing of its elements on one kind of site, as in a solid solution, would usually lower the conductivity, and greatly if their masses differ widely.", "The conductivity is a mean over directions, for the perfect lattice as it is at 0 K, whether or not that survives to this temperature.", "The force constants were fitted to the forces in 148 randomly displaced supercells, with Born charges found by perturbation theory with r²SCAN.", "The strongest bonds set the cubic forces' share, which says little of a loosely held atom.", "The carriers' medians are weighted by the heat that each mode carries, and that of the free path needn't be the product of the other two. These medians follow whichever modes still carry the heat, so more scattering can raise them.", "Branches are counted from the lowest at each wavevector.", "The phonons' mesh has 1,690 wavevectors, and a listed mode's share of the heat is that of all its equivalent wavevectors together. The modes nearest Γ also stand for the longer waves that the mesh misses, so their shares, and those of the lowest frequencies, depend on the mesh.", "Tunnelling between branches is in the conductivity, and is left out of the shares of the heat and of the medians.", "The grains' walls are taken to scatter every phonon. The values by axis within one grain include tunnelling.", "Wavevectors q are in the reciprocal axes of the conventional cell.", "The remaining notes are on the crystal's structure and ground state.", "The gap in r²SCAN is typically 20 to 30% too narrow, by our tests."], "caution": "The crystal's structure or ground state is in some doubt; see the notes after the results.", "values": {"conductivity_W_per_m_K": 9.4, "conductivity_by_axis_W_per_m_K": {"a": 9.9, "b": 9.9, "c": 8.4}, "isotopically_pure_conductivity_W_per_m_K": 9.7, "conductivity_in_100_nm_grains_W_per_m_K": 4.8, "conductivity_by_axis_within_one_100_nm_grain_W_per_m_K": {"a": 5.3, "b": 5.3, "c": 3.8}, "frequency_below_which_heat_is_carried_in_100_nm_grains_cm-1": {"50%": 55, "90%": 104}, "percent_of_heat_by_the_lowest_three_branches_in_100_nm_grains": 70, "lattice_thermal_diffusivity_mm2_per_s": 5.7, "isochoric_heat_capacity_MJ_per_m3_K": 1.63, "heat_carriers": {"median_free_path_nm": 94, "median_speed_km_per_s": 2.1, "median_lifetime_ps": 44, "percent_of_heat_capacity_that_carries_half_the_heat": 1.6}, "frequency_below_which_heat_is_carried_cm-1": {"50%": 43, "90%": 87}, "percent_of_heat_by_frequency_cm-1": {"0 to 20": 14, "20 to 40": 28, "40 to 60": 31, "60 to 80": 13, "80 to 100": 8, "100 to 120": 2, "over 120": 4}, "percent_of_heat_by_branch": {"1": 32, "2": 26, "3": 25, "4": 3, "5": 3, "6": 4, "7 to 21": 8}, "modes_that_carry_the_most_heat": [{"branch": 3, "at": "q = (1/13, 0, 0)", "equivalent_wavevectors": 4, "frequency_cm-1": 17, "speed_km_per_s": 3.7, "lifetime_ps": 240, "percent_of_heat": 3.3}, {"branch": 3, "at": "q = (0, 0, 1/5)", "equivalent_wavevectors": 2, "frequency_cm-1": 22, "speed_km_per_s": 3.6, "lifetime_ps": 270, "percent_of_heat": 2.5}, {"branch": 3, "at": "q = (1/13, 0, 1/5)", "equivalent_wavevectors": 8, "frequency_cm-1": 30, "speed_km_per_s": 3.8, "lifetime_ps": 82, "percent_of_heat": 2.5}, {"branch": 1, "at": "q = (1/13, 0, 1/5)", "equivalent_wavevectors": 8, "frequency_cm-1": 15, "speed_km_per_s": 1.9, "lifetime_ps": 270, "percent_of_heat": 2.2}, {"branch": 1, "at": "q = (1/13, 0, 0)", "equivalent_wavevectors": 4, "frequency_cm-1": 12, "speed_km_per_s": 2.5, "lifetime_ps": 260, "percent_of_heat": 1.7}, {"branch": 2, "at": "q = (1/13, 0, 0)", "equivalent_wavevectors": 4, "frequency_cm-1": 14, "speed_km_per_s": 2.9, "lifetime_ps": 200, "percent_of_heat": 1.7}, {"branch": 1, "at": "q = (2/13, 1/13, 0)", "equivalent_wavevectors": 8, "frequency_cm-1": 21, "speed_km_per_s": 2.9, "lifetime_ps": 120, "percent_of_heat": 1.5}, {"branch": 3, "at": "q = (1/13, 1/13, 0)", "equivalent_wavevectors": 4, "frequency_cm-1": 29, "speed_km_per_s": 4.2, "lifetime_ps": 89, "percent_of_heat": 1.4}], "heat_capacity_weighted_anharmonic_linewidth_percent_of_frequency": 0.72, "cubic_forces_at_classical_thermal_displacements_percent_of_harmonic": 18, "four_phonon_percent_of_heat_carrying_phonons_scattering": 7, "tunnelling_percent_of_conductivity": 1}, "structure": {"cell": {"a": 5.463, "c": 11.28}, "sites": [["Zn", "2a", 0, 0, 0], ["Ga", "4d", 0, 0.5, 0.25], ["Se", "8i", 0.2346, 0.2346, 0.3802]], "relaxed_in": "r²SCAN", "starting_structure": "a calculated one from the Alexandria database"}, "ground_state": {"method": "r²SCAN", "program": "dft", "energy_above_hull_meV_per_atom": 8, "magnetic_order": "none"}, "notes_on_the_results": {"notes": ["The conductivity would be 8% higher without four-phonon scattering, and 1% lower in the relaxation-time approximation.", "Our own correction for the longest sound waves, which phono3py's mesh samples poorly, gives 9% of the conductivity.", "By the fitted force constants, the lowest optical mode at Γ is 82 cm⁻¹, moving the atoms mostly perpendicular to c, with 52% of its kinetic energy on Se, 24% on Ga and 23% on Zn; and the lowest mode of the waves that double the cell, at q = (1/2, 1/2, 0), is 50 cm⁻¹, with 54% of its kinetic energy on Se, 26% on Zn and 21% on Ga. A mode can be low because its atoms are heavy, so these shares needn't show which atom is held most loosely.", "A separate calculation of its harmonic spectrum, by frozen waves, found no imaginary mode at its own wavevectors.", "The remaining notes are on the crystal's structure and ground state.", "The crystal lies 8 meV per atom above another structure of this formula, one from the Materials Project in space group I-4."]}, "run_times": {"this_property": ["Drawing of randomly displaced supercells: 2 s on 4 vCPUs (AMD EPYC).", "r²SCAN single point, 36 runs: from 9 s (28 atoms, 18 k-points) to 23 s (35 atoms, 12 k-points) on 16 vCPUs, summing to 7.5 min.", "r²SCAN single point, 116 runs: from 15 s (21 atoms, 9 k-points) to 45 s (35 atoms, 9 k-points) on 4 vCPUs, summing to 57 min.", "r²SCAN DFPT permittivity and Born charges with their ground state (7 atoms, 5×5×5 k-mesh, 7×7×7 k-mesh for the density and further k-points of its own for the field's response): 22 s on 16 vCPUs (AMD EPYC).", "phono3py and FourPhonon, phonon Boltzmann transport with three-phonon scattering and randomly sampled four-phonon processes, after a fit of force constants to given forces (7 atoms, 1,690 three-phonon q-points): 4.4 min on 16 vCPUs (AMD EPYC).", "Together these used 7.1 vCPU-hours."]}}